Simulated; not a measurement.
{"formula": "La2Ni4GeSb3", "space_group": "P-4m2", "property": "relaxed structure and formation energy", "method": {"name": "r²SCAN", "program": "dft", "known_error": "On compounds other than oxides and halides in our tests, it missed measured formation enthalpies by 0.06 eV per atom and volumes by 1.6% on average. Its competing phases and elements may have used any of our builds. Put on one zero, their energies agreed within 0.13 meV per atom in nine of ten, but about one magnetic run in fifty ended in another state."}, "notes": ["A learned potential took the relaxation's first steps, and DFT finished it. No distortion of lower symmetry was looked for, except any that an order of spins or orbitals brings, so the crystal may be unstable against one.", "The values with spin–orbit coupling rest on a further run, with no atom moved. All the others leave it out.", "The hull is built from a list of measured and predicted phases of these elements, in the same method. Most of those were relaxed by a learned potential and then loosely by DFT, which in a few left the potential's cell as it was.", "In our tests the cohesive energies of 22 transition metals missed by 0.4 eV per atom on average, and a compound carries its elements' errors in proportion.", "The states at the Fermi level are averaged over about 0.1 eV.", "A label such as Ni1 counts that element's sites, in the structure's order.", "Our list of phases has no other structure of this formula, so none was compared."], "structure": {"cell": {"a": 4.403, "c": 10.008}, "sites": [["La", "2g", 0, 0.5, 0.2495], ["Ni", "1a", 0, 0, 0], ["Ni", "1b", 0.5, 0.5, 0], ["Ni", "2g", 0, 0.5, 0.616], ["Ge", "1c", 0.5, 0.5, 0.5], ["Sb", "1d", 0, 0, 0.5], ["Sb", "2g", 0, 0.5, 0.8707]], "relaxed_in": "r²SCAN", "before_relaxation": {"source": "a calculated one from the Alexandria database", "space_group": "P-4m2", "cell": {"a": 4.427, "c": 10.052}, "sites": [["La", "2g", 0, 0.5, 0.249], ["Ni", "1a", 0, 0, 0], ["Ni", "1b", 0.5, 0.5, 0], ["Ni", "2g", 0, 0.5, 0.6169], ["Ge", "1c", 0.5, 0.5, 0.5], ["Sb", "1d", 0, 0, 0.5], ["Sb", "2g", 0, 0.5, 0.8702]]}}, "values": {"formation_energy_eV_per_atom": -0.749, "energy_above_hull_meV_per_atom": 13, "cohesive_energy_eV_per_atom": 4.55, "band_gap_eV": 0.0, "states_at_fermi_level_per_eV_per_atom": 0.49, "unenhanced_sommerfeld_coefficient_mJ_per_K2_per_mol_of_atoms": 1.14, "density_g_per_cm3": 8.13, "volume_Å3_per_atom": 19.4, "magnetic_order": "none", "formation_energy_with_spin_orbit_eV_per_atom": -0.748, "band_gap_with_spin_orbit_eV": 0.0, "states_at_fermi_level_with_spin_orbit_per_eV_per_atom": 0.49, "dimensions_of_bonding": 3, "is_polar": false, "nearest_neighbours_Å": {"Ni–Ge": 2.49, "Ni–Sb": 2.49, "La–Ni": 3.33}, "neighbours": {"La": "8 Ni (4 at 3.33 and 4 at 3.39 Å), 2 Ge at 3.34 Å and 6 Sb at 3.34 Å [1 more Sb at 3.79 Å]", "Ni1 and Ni2": "4 Sb at 2.55 Å, 4 Ni at 3.11 Å and 4 La at 3.33 Å", "Ni3": "2 Ge at 2.49 Å, 3 Sb (2 at 2.49 and 1 at 2.55 Å) and 4 La at 3.39 Å", "Ge": "4 Ni at 2.49 Å, 4 Sb at 3.11 Å and 4 La at 3.34 Å", "Sb1": "4 Ni at 2.49 Å, 4 Ge at 3.11 Å and 4 La at 3.34 Å", "Sb2": "5 Ni at 2.55 Å and 4 La at 3.34 Å [1 more La at 3.79 Å]"}, "lowest_mixture_of_other_formulas": [{"formula": "Ni3Ge", "space_group": "Pm-3m", "share_of_atoms": 0.4, "formation_energy_eV_per_atom": -0.244, "structure_is_from": "the Materials Project"}, {"formula": "LaSb", "space_group": "Fm-3m", "share_of_atoms": 0.4, "formation_energy_eV_per_atom": -1.534, "structure_is_from": "the Materials Project"}, {"formula": "NiSb", "space_group": "P6_3/mmc", "share_of_atoms": 0.2, "formation_energy_eV_per_atom": -0.255, "structure_is_from": "the Materials Project"}], "energy_above_that_mixture_meV_per_atom": 13}, "notes_on_the_results": {"notes": ["The formation energy is relative to double hcp La, ferromagnetic fcc Ni, diamond Ge and rhombohedral Sb.", "The relaxed crystal is itself among the listed phases, one from Alexandria.", "No lower state came from starting with parallel or opposed spins."]}, "run_times": {"relaxation_and_ground_state": ["The learned potential PET-OMat, first guess at the structure, which DFT may not use (10 atoms): 7 s on 4 vCPUs (Intel Xeon).", "r²SCAN single point, 14 runs: from 11 s (10 atoms, 192 k-points, light settings) to 1.8 min (20 atoms, 128 k-points, spin-polarised, light settings) on 4 vCPUs, summing to 8.6 min.", "r²SCAN relaxation, 2 runs (10 atoms): 28 s (196 k-points, 5 steps) and 66 s (486 k-points, 4 steps) on 4 vCPUs (Intel Xeon).", "r²SCAN single point with band energies (10 atoms, 256 k-points, bands at 126 k-points): 51 s on 4 vCPUs (Intel Xeon 6975P-C).", "r²SCAN single point with density of states (10 atoms, 147 k-points, 1,176-point k-mesh for the density of states): 39 s on 4 vCPUs (Intel Xeon Platinum 8259CL).", "r²SCAN+SOC single point with density of states (10 atoms, 147 k-points, 1,176-point k-mesh for the density of states): 3.1 min on 4 vCPUs (Intel Xeon Platinum 8488C).", "Together these used 60 vCPU-minutes."]}}